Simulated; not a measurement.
{"formula": "Ca8IrPt2", "space_group": "Cm", "property": "relaxed structure and formation energy", "method": {"name": "r²SCAN", "program": "our DFT code", "known_error": "On alloys and other crystals with few anions or none in our tests, it missed measured formation enthalpies by 0.05 eV per atom and volumes by 1.5% on average. Its competing phases and elements may have used any of our builds. Put on one zero, their energies agreed within 0.13 meV per atom in nine of ten, but about one magnetic run in fifty ended in another state."}, "notes": ["A learned potential took the relaxation's first steps, and DFT finished it. No distortion of lower symmetry was looked for, except any that an order of spins or orbitals brings, so the crystal may be unstable against one.", "The values with spin–orbit coupling rest on a further run, with no atom moved. All the others leave it out. In our tests on six compounds, our DFT code and VASP differed by 0.01 eV per atom on average in the coupling's effect on the formation energy.", "The hull is built from a list of measured and predicted phases of these elements, in the same method. Most of those were relaxed by a learned potential and then loosely by DFT, which in a few left the potential's cell as it was.", "In our tests the cohesive energies of 22 transition metals missed by 0.4 eV per atom on average, and a compound carries its elements' errors in proportion.", "The states at the Fermi level are averaged over about 0.1 eV.", "A label such as Ca1 counts that element's sites, in the structure's order.", "The formation energy is relative to fcc Ca, fcc Ir and fcc Pt.", "Our list of phases has no other structure of this formula, so none was compared."], "values": {"formation_energy_eV_per_atom": -0.506, "energy_above_hull_meV_per_atom": 82, "cohesive_energy_eV_per_atom": 3.7, "band_gap_eV": 0.0, "states_at_fermi_level_per_eV_per_atom": 0.42, "unenhanced_sommerfeld_coefficient_mJ_per_K2_per_mol_of_atoms": 0.99, "density_g_per_cm3": 4.61, "volume_Å3_per_atom": 29.59, "magnetic_order": "none", "formation_energy_with_spin_orbit_eV_per_atom": -0.477, "band_gap_with_spin_orbit_eV": 0.0, "states_at_fermi_level_with_spin_orbit_per_eV_per_atom": 0.43, "dimensions_of_bonding": 3, "is_polar": true, "nearest_neighbours_Å": {"Ca–Pt": 2.85, "Ca–Ir": 2.92}, "neighbours": {"Ca1": "1 Ir at 3.08 Å, 2 Pt at 3.11 Å and 10 Ca at 3.48 to 4.10 Å", "Ca2": "2 Pt at 2.97 Å, 1 Ir at 3.09 Å and 7 Ca at 3.74 to 3.86 Å", "Ca3": "1 Ir at 2.93 Å, 2 Pt at 3.31 and 3.63 Å and 8 Ca at 3.55 to 3.94 Å", "Ca4": "2 Pt at 2.85 and 2.87 Å, 1 Ir at 2.97 Å and 7 Ca at 3.32 to 3.76 Å", "Ca5": "1 Ir at 2.92 Å, 2 Pt at 2.93 and 2.94 Å and 9 Ca at 3.32 to 3.96 Å", "Ir": "8 Ca at 2.92 to 3.09 Å", "Pt": "8 Ca at 2.85 to 3.63 Å"}, "lowest_mixture_of_other_formulas": [{"formula": "Ca5Pt2", "space_group": "C2/c", "share_of_atoms": 0.636, "formation_energy_eV_per_atom": -0.738, "structure_is_from": "the Materials Project"}, {"formula": "Ca3Ir", "space_group": "Pnma", "share_of_atoms": 0.364, "formation_energy_eV_per_atom": -0.327, "structure_is_from": "Alexandria"}], "energy_above_that_mixture_meV_per_atom": 82}, "structure": {"cell": {"a": 8.601, "b": 12.784, "c": 6.304, "beta": 110.08}, "sites": [["Ca", "2a", 0, 0, 0], ["Ca", "2a", 0.2999, 0, 0.6164], ["Ca", "4b", 0.1369, 0.2957, 0.7843], ["Ca", "4b", 0.352, 0.37, 0.3775], ["Ca", "4b", 0.4415, 0.1342, 0.1775], ["Ir", "2a", 0.6407, 0, 0.9973], ["Pt", "4b", 0.1608, 0.1839, 0.3235]], "relaxed_in": "r²SCAN", "before_relaxation": {"source": "a calculated one from the Alexandria database", "space_group": "Cm", "cell": {"a": 8.67, "b": 12.899, "c": 6.229, "beta": 109.89}, "sites": [["Ca", "2a", 0, 0, 0], ["Ca", "2a", 0.2987, 0, 0.6195], ["Ca", "4b", 0.1381, 0.2924, 0.7927], ["Ca", "4b", 0.3515, 0.3704, 0.382], ["Ca", "4b", 0.4421, 0.1326, 0.1842], ["Ir", "2a", 0.641, 0, 0.9958], ["Pt", "4b", 0.1582, 0.1843, 0.3214]]}}, "notes_on_the_results": {"notes": ["No moments survive from a start with parallel spins."]}, "run_times": {"relaxation_and_ground_state": ["The learned potential PET-MAD, first guess at the structure, which DFT may not use (11 atoms): 11 s on 4 vCPUs (AMD EPYC).", "Our DFT code, r²SCAN single point, 2 runs (11 atoms): 22 s (96 k-points, light settings) and 25 s (30 k-points, spin-polarised) on 4 vCPUs.", "Our DFT code, r²SCAN single point, 2 runs (11 atoms): 14 s (96 k-points, spin-polarised, light settings) and 17 s (288 k-points) on 16 vCPUs (AMD EPYC).", "Our DFT code, r²SCAN relaxation (11 atoms, 135 k-points, 5 steps): 21 s on 16 vCPUs (AMD EPYC).", "Our DFT code, r²SCAN single point with band energies (11 atoms, 150 k-points, bands at 209 k-points): 58 s on 16 vCPUs (Intel Xeon).", "Our DFT code, r²SCAN single point with density of states (11 atoms, 75 k-points, 600-point k-mesh for the density of states): 26 s on 16 vCPUs (AMD EPYC).", "Our DFT code, r²SCAN+SOC single point with density of states (11 atoms, 75 k-points, 600-point k-mesh for the density of states): 81 s on 16 vCPUs (AMD EPYC).", "Together these used 62 vCPU-minutes."]}}